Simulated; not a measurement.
{"formula": "Ca4Ga3Sn", "space_group": "Pmm2", "property": "optical response and colour of a metal", "method": {"name": "r²SCAN", "program": "dft", "known_error": "In our tests on 21 metals, its reflectance near 633 nm missed the measured one by 4 percentage points in the median, but by 19 to 28 in copper, TiN and AuAl₂, and in an earlier test by 38 in VN."}, "notes": ["The spectrum is that of independent particles, without local fields or spin–orbit coupling. The free electrons' damping isn't calculated, but taken as 0.1 eV. The transitions between bands are smeared by 0.1 eV, and their lifetimes, which would smooth peaks and dips, are left out.", "A reflectance is a flat surface's at normal incidence, and the colour is that of its mirror reflection in daylight. They and ε are means over polarisations. The film is free-standing and has that mean ε, and the sunlight is AM1.5G. The sphere is far smaller than the wavelength, and a value for a range is a mean over photon energy. The dip is the lowest clear local minimum from 390 to 750 nm, and its place is only rough.", "The lowest plasmon is taken as the first energy at which ε₁ rises through zero with an ε₂ under 2, or under 5 if that zero is sharp. The strongest peak of energy loss can lie far higher. Over 8 eV ε₁ often grazes zero, so the plasmon can be many eV wide, and another zero could have counted. Its energy hasn't been tested against measurement."], "structure": {"cell": {"a": 4.314, "b": 4.543, "c": 11.187}, "sites": [["Ca", "1a", 0, 0, 0], ["Ca", "1b", 0, 0.5, 0.495], ["Ca", "1c", 0.5, 0, 0.7108], ["Ca", "1d", 0.5, 0.5, 0.2214], ["Ga", "1a", 0, 0, 0.2949], ["Ga", "1b", 0, 0.5, 0.7773], ["Ga", "1c", 0.5, 0, 0.4191], ["Sn", "1d", 0.5, 0.5, 0.9287]], "relaxed_in": "r²SCAN", "starting_structure": "a calculated one from the Alexandria database"}, "values": {"unscreened_plasma_energy_of_free_electrons_eV": 2.95, "least_unscreened_plasma_energy_over_polarisations_eV": 1.66, "polarisation_of_plasmon_and_onset": "along b", "lowest_plasmon_eV": 12.04, "interband_onset_eV": null, "reflectance_percent": {"450 nm": 40, "550 nm": 48, "633 nm": 47, "650 nm": 45}, "permittivity_at_633_nm": {"ε1": 4.5, "ε2": 17}, "dip_in_reflectance": {"wavelength_nm": 450, "reflectance_percent": 40}, "interband_ε2": {"0.5 eV": 19, "0.75 eV": 14, "1 eV": 15, "1.25 eV": 20, "1.5 eV": 17, "2 eV": 17, "3 eV": 10, "5 eV": 6.2}, "colour_CIELAB": {"L*": 74, "a*": -2, "b*": 7, "C*": 7}, "sunlight_absorbed_by_an_opaque_piece_percent": 52, "daylight_through_a_10_nm_film_percent": 30, "width_of_hyperbolic_range_eV": 0.0, "absorption_of_a_small_sphere_in_water_um2_per_um3": {"400 to 700 nm": 19, "700 to 1350 nm": 7.4}, "mean_interband_ε2_from_800_to_2500_nm": 17}, "ground_state": {"method": "r²SCAN", "program": "dft", "energy_above_hull_meV_per_atom": 45, "magnetic_order": "none"}, "notes_on_the_results": {"notes": ["The free electrons' plasma energy is 2.95 eV (3.1 along a, 3.7 along b and 1.7 along c). The plasmon is given for light polarised along b, where the crystal conducts best. That polarisation's ε₁ first rises through zero at 1.14 eV, but with an ε₂ of 10 that is too damped to count as a plasmon. The lowest zero that is sharp, or has little loss, is the plasmon at 12.04 eV.", "Up to 8 eV, the mean ε₂ of the transitions between bands has a local peak of 21 at 1.3 eV. For light polarised along b, the ε₂ of the transitions between bands is already over 1 at 0.3 eV, the lowest energy that is looked at, so no onset is given. A clear window, in which it stays under 1 just above the plasmon, is looked for only where the plasmon lies under 5 eV.", "At 633 nm, by axis, ε is 2.1 + 20i along a, 1.4 + 8.9i along b and 10 + 22i along c. Depending on the polarisation, it reflects 52% along a, 37% along b and 50% along c, a contrast of 14 points by the unrounded values.", "The absorption of a small sphere of it in water has no strong, clear peak between 0.5 and 5 eV, but rises to 74 μm² per μm³ by 5 eV. The sphere's plasmon needs ε₁ near −3.5 and a small ε₂.", "From 2.02 eV to 4.18 eV, ε₁ is negative for one polarisation and positive for another, and that is the widest of several such stretches. But to count as hyperbolic it has to be larger in size than ε₂ in both, and no such range is 0.05 eV wide. Within that stretch it comes nearest at 3.48 eV, where ε is −3.9 + 7.3i along a, 3.5 + 6.7i along b and −1.8 + 7.6i along c."]}, "run_times": {"this_property": ["r²SCAN single point with independent-particle optics (8 atoms, 288 k-points, 144-point k-mesh for the optics, 129 bands, k·p interpolation between the k-points): 97 s on 4 vCPUs (AMD EPYC)."]}}